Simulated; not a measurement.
{"formula": "KCa2Cd2Sb3", "space_group": "Pnma", "property": "refractive index and optical absorption", "method": {"name": "r²SCAN+rVV10 by independent particles, moved to HSE06's gap, without excitons, local fields, phonons or spin–orbit coupling", "program": "dft", "known_error": "In our tests on 54 crystals with direct gaps over 1.2 eV, it missed the refractive index measured below the gap by 3% on average, while Abbe numbers were about a quarter too high, and absorption near the edge was often only half the measured."}, "notes": ["If p, d or f levels of Sb form a band edge, spin–orbit coupling mixes them, which can brighten a weak or forbidden transition, though not one that parity forbids, and can shrink the spread between polarisations.", "The remaining notes are on the crystal's structure and ground state.", "The ground state's band edges weren't searched for again with spin–orbit coupling, so its gap with that may be too wide. The ground state's two gaps alone don't show whether spin–orbit coupling has inverted the bands.", "With spin–orbit coupling a gap in r²SCAN+rVV10 is usually too narrow, unless the bands are inverted, so it needn't be nearer the real one than the gap without."], "caution": "Some of these results are doubtful; see the notes after them.", "structure": {"cell": {"a": 12.309, "b": 4.757, "c": 15.928}, "sites": [["K", "4c", 0.0885, 0.25, 0.0402], ["Ca", "4c", 0.143, 0.25, 0.7767], ["Ca", "4c", 0.3987, 0.25, 0.9223], ["Cd", "4c", 0.1236, 0.25, 0.2798], ["Cd", "4c", 0.2027, 0.25, 0.5729], ["Sb", "4c", 0.2909, 0.25, 0.4072], ["Sb", "4c", 0.3873, 0.25, 0.6888], ["Sb", "4c", 0.418, 0.25, 0.1233]], "relaxed_in": "r²SCAN+rVV10", "starting_structure": "a calculated one from the Materials Project"}, "values": {"refractive_index_at_long_wavelengths": 3.34, "electronic_permittivity": 11.2, "refractive_index_at_589_nm": 4.06, "refractive_index_at_589_nm_by_polarisation": {"along a": 3.99, "along b": 4.01, "along c": 4.19}, "birefringence_at_long_wavelengths": 0.082, "birefringence_at_589_nm": 0.194, "abbe_number": null, "onset_of_direct_absorption_at_1_per_μm_eV": 1.08, "onset_above_band_gap_eV": 0.53, "onset_of_direct_absorption_at_10_per_μm_eV": 2.1, "direct_absorption_at_589_nm_per_μm": 10, "efficiency_of_an_ideal_solar_cell_0.5_μm_thick_by_direct_absorption_percent": 11.1}, "ground_state": {"method": "r²SCAN+rVV10", "program": "dft", "energy_above_hull_meV_per_atom": 0, "magnetic_order": "none"}, "notes_on_the_results": {"notes": ["Every transition is moved up by 0.21 eV, which makes the least direct gap 0.55 eV, as in HSE06. That is also its band gap.", "The transition across r²SCAN+rVV10's least direct gap, at Γ, is forbidden or nearly so: its Kane energy 2|p|²/m is under 0.01 eV. The first transition at that point whose mean Kane energy is 1 eV or more lies 0.73 eV higher.", "Direct absorption that is under 1 per μm, but can still matter in a thick piece, begins at the least direct gap of 0.55 eV.", "Some polarisation reaches 1 per μm at 1.02 eV, and at 1.34 eV all of them do, a spread of 0.32 eV. By axis, it is first reached at 1.34 eV along a, 1.02 eV along b and 1.30 eV along c.", "Up to 8 eV, the mean ε₂, smoothed by 0.1 eV, has a peak of 22 at 3.4 eV.", "Light of 589 nm lies above the direct gap, so the index there is the real part of a complex one, which we haven't tested and which can change fast with the wavelength. The mean index rises by 0.7645 from 656 to 486 nm, for an Abbe number of 4.0, which doesn't count, since the crystal absorbs at or near those wavelengths.", "Sunlight (AM1.5G) offers 64.7 mA/cm² above the band gap of 0.55 eV, of which a film 500 nm thick on a mirror, with no reflection at its front, absorbs 43.4. With only the radiative loss of a perfect absorber with that gap, a film's efficiency would be 11.1%.", "Spin–orbit coupling, which is left out, narrows the least direct gap by 0.22 eV, and may move the onsets by as much. A solar cell's efficiency could be far from this one.", "The onsets share the error of HSE06's gap. In our tests on 27 semiconductors to which it gave under 1 eV, HSE06 missed the measured gap by 0.2 eV on average.", "The remaining notes are on the crystal's structure and ground state.", "In r²SCAN+rVV10, a gap as narrow as this crystal's is often half the real one, or less."]}, "run_times": {"this_property": ["HSE06 single point with band energies (32 atoms, 6 k-points, bands at 3 k-points): 33 s on 32 vCPUs (AMD EPYC).", "r²SCAN+rVV10 single point with independent-particle optics (32 atoms, 40 k-points, 20-point k-mesh for the optics, 432 bands, k·p interpolation between the k-points): 99 s on 16 vCPUs (AMD EPYC).", "r²SCAN+rVV10 single point with independent-particle optics (32 atoms, 40 k-points, 1 k-point for the optics, 81 empty bands): 55 s on 16 vCPUs (AMD EPYC).", "Together these used 59 vCPU-minutes."]}}